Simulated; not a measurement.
{"formula": "BaCa5Te6", "space_group": "C2/m", "property": "band gap", "method": {"name": "HSE06, without phonons or spin–orbit coupling, but for the values that name the coupling", "program": "dft", "known_error": "In our tests on 150 semiconductors to which it gave 1 to 4 eV, HSE06 missed the measured gap by 0.3 eV on average, and was up to about 1 eV too narrow in ionic ones."}, "notes": ["The change that spin–orbit coupling makes to the gap is from HSE06 made self-consistent with it.", "In our tests on 16 gaps under 4 eV, HSE06 with the coupling was 0.2 eV narrower than measured on average, and it can be 1 eV narrower in an ionic crystal.", "Coordinates of k are in the reciprocal axes of the conventional cell."], "values": {"band_gap_eV": 2.26, "gap_type": "indirect", "valence_top_at": "Γ", "conduction_bottom_at": "zone-boundary point k = (0.5, 0.5, −0.5)", "least_direct_gap_eV": 2.97, "least_direct_gap_at": "zone-boundary point k = (0.5, 0.5, −0.5)", "band_gap_with_spin_orbit_eV": 1.96, "least_direct_gap_with_spin_orbit_eV": 2.8}, "structure": {"cell": {"a": 7.926, "b": 13.724, "c": 7.918, "beta": 109.57}, "sites": [["Ba", "2a", 0, 0, 0], ["Ca", "2d", 0, 0.5, 0.5], ["Ca", "4g", 0, 0.3323, 0], ["Ca", "4h", 0, 0.1632, 0.5], ["Te", "4i", 0.2622, 0, 0.7416], ["Te", "8j", 0.2391, 0.3257, 0.7414]], "relaxed_in": "r²SCAN+rVV10", "starting_structure": "a calculated one from the Alexandria database"}, "ground_state": {"method": "r²SCAN+rVV10", "program": "dft", "energy_above_hull_meV_per_atom": 25, "band_gap_eV": 1.86, "band_gap_with_spin_orbit_eV": 1.6, "magnetic_order": "none"}, "run_times": {"this_property": ["HSE06 single point with band energies, 3 runs (12 atoms): from 18 s (12 k-points, bands at 1 k-point) to 31 s (3×3×3 k-mesh, bands at 3 k-points) on 16 vCPUs (AMD EPYC), summing to 74 s.", "HSE06+SOC single point with band energies (12 atoms, 12 k-points, bands at 1 k-point): 83 s on 32 vCPUs (AMD EPYC).", "Together these used 64 vCPU-minutes."]}}